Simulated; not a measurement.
{"film": "amorphous InGaZnO₄ (cooled at 3 K/ps)", "defect": "an oxygen vacancy", "method": "Plane-wave PAW DFT in VASP 6.6.1, with the potentials In_d, Ga_d_GW, Zn, O and H, at 450 eV, in a periodic amorphous cell of about 72 metal atoms, made self-consistent at the one k-point (¼, ¼, ¼). Each run begins with a rough one in PBEsol, which in a charged cell gives a BRMIX warning, as it starts from neutral atoms. Every run is a single point at a structure that r²SCAN relaxed in our DFT code, in a cell that a learned potential had quenched. A defect's structure is a minimum from a search about one site. It needn't be the lowest there, nor its charge the stable one. The cell has one defect for about 100 O, and a uniform background cancels any charge. Its O are matched to the perfect film's by the least movement, which also names any vacant site, and a distance from the defect is from the nearest of that site and its H. The O K edge is the absorption of X-rays by one O's 1s electron, in the dipole approximation, as the mean of three polarisations. The cell is made self-consistent, without spin, with a whole 1s electron or half of one taken from that O and from the cell, in the meta-GGA r²SCAN or LAK. With that density held, the empty levels are found at four special k-points. A line's energy is its level, plus the cost in total energy of the whole hole in the same functional, plus one constant for each method, which puts crystalline ZnO's highest peak at 537.6 eV, the median of seven published spectra, which span 1.1 eV. Lines are Gaussians, 1 eV wide at half height, and there are no vibrations or excitations of a second electron. Everything is for 528 to 548 eV. The edge is where the cross-section first reaches 0.25 Mb, the mean energy is weighted by it, and a peak is a maximum that stands out by 3% of the highest. An initial-state shift is the depth of r²SCAN's 1s level with no hole, less the mean in the perfect cell. For that, the levels of the half of the atoms that lie furthest from the defect are aligned with the perfect cell's. The O is the hydroxyl's, or at a vacancy the one within 4 Å whose level the vacancy changes most, up or down. It's compared with the O at the same site of the perfect film. A film's spectrum would be the mean over all its O. The initial-state shifts aren't corrected for the charged defect's periodic images or background. In, Ga and Zn count as bonded to O within 2.65, 2.35 and 2.5 Å, and to H within 2.45, 2.2 and 2.25, and H to O within 1.3.", "film's_making": "The film is modelled by 8 cubic, periodic and stoichiometric cells of 168 atoms, with no surface and no hydrogen of their own. A learned potential cooled each from a melt, at 3 K/ps from 1,900 to 700 K, at no pressure. r²SCAN relaxed the cells to zero pressure, though a cube keeps a shear stress of about 1 GPa, and aged them: it put a vacancy (neutral, and +2) or a proton at each O, or a hydride beside each metal atom, relaxed, undid that and relaxed again, and kept any form that was over 0.04 eV lower with no O–O or metal–metal bond. A wider search can still find lower ones. A sputtered or ALD film isn't made so, and its structure may differ.", "known_errors": "At three sites in r²SCAN with a whole hole, a 3×3×3 mesh in place of the four k-points changed the cross-section by 1% on average, and moved the edge and peaks by at most 0.1 eV, though a faint peak can come or go. No larger cell was tried, and no second code has repeated a spectrum.", "lab_check": "Six measured peaks of crystalline β-Ga₂O₃, In₂O₃ and Mg(OH)₂ were compared with our nearest ones. On the scale that we had fixed beforehand, from the highest peaks of ZnO and MgO, r²SCAN's with a whole hole were 1.0 eV off on average, or 30% of the peaks' spacing, which misses our bar of 15%. That matched different peaks of MgO, so after seeing the spectra we set the scale here on ZnO alone. On it the miss is 0.5 eV (15%) with a whole hole in either functional, which is no fresh test. Half a hole does as well on the oxides, but gives no separate first peak in the hydroxide. The heights weren't checked, and we found no measured spectrum of a film like these or of a defect.", "series": "O K edges: oxygen vacancies in amorphous InGaZnO₄ (cooled at 3 K/ps)", "cell": {"name": "cell 2, site 154", "atoms_with_no_defect": "In24 Ga24 Zn24 O96", "side_Å": 12.95, "film's_density_g/cm³": 5.88}, "charge": "+2", "metals_about_the_vacant_site_in_the_perfect_film": "In2GaZn", "atoms_within_4_Å_of_the_defect_or_described_below,_by_their_numbers_in_this_cell,_xyz_in_Å": "the vacant site: 0.00 0.00 0.00; O 164: -0.68 1.17 1.24; In 10: -1.15 -1.94 -0.75; In 4: -0.85 -0.60 2.25; Zn 69: -0.02 2.50 -0.09; O 91: 1.91 2.04 -0.03; Ga 31: 2.83 0.48 -0.20; O 74: 0.85 -2.73 -0.39; O 153: 2.61 -0.79 1.13; O 105: -1.63 -2.20 1.23; O 120: -2.58 -0.57 -1.50; O 99: 2.57 -0.50 -1.83; O 144: -1.64 2.58 -1.14; O 128: -0.38 -1.85 -2.69; Ga 43: 1.20 -0.94 -3.03; Ga 42: 2.22 -2.58 0.83; O 127: 0.23 0.52 -3.60; Zn 51: -1.73 2.25 2.36; Zn 68: -3.12 1.44 -1.62; Zn 65: -1.63 -0.11 -3.45; O 112: 0.41 -1.43 3.61", "O": "atom 105", "is": "the most changed O within 4 Å", "neighbours_(and_how_many_O_each_metal_has)": "In at 2.05 Å (5 O), In at 2.06 Å (4 O), In at 2.17 Å (5 O)", "from_the_defect_Å": 3.0, "in_the_perfect_film": "In at 2.07 Å (6 O), In at 2.10 Å (5 O), In at 2.18 Å (5 O)", "moved_from_there_Å": 0.18, "initial-state_shift_in_r²SCAN_eV": 0.27, "of_which_the_change_from_the_perfect_film_eV": 0.68, "absorption_in_the_perfect_film": {"cross-section_in_Mb_at_every_0.5_eV_from_528_eV": {"r²SCAN, whole hole": "0.00 0.00 0.00 0.00 0.01 0.03 0.11 0.28 0.58 0.93 1.11 0.96 0.74 0.65 0.68 0.78 0.83 0.73 0.69 0.69 0.63 0.61 0.59 0.53 0.46 0.43 0.40 0.33 0.29 0.28 0.27 0.27 0.26 0.24 0.26 0.27 0.29 0.30 0.31 0.33 0.35", "r²SCAN, half a hole": "0.00 0.00 0.00 0.01 0.02 0.07 0.15 0.29 0.50 0.81 1.03 1.06 0.90 0.77 0.82 0.93 0.93 0.86 0.91 0.89 0.83 0.82 0.79 0.70 0.64 0.60 0.50 0.43 0.38 0.35 0.34 0.31 0.29 0.29 0.30 0.31 0.32 0.32 0.33 0.34 0.34", "LAK, whole hole": "0.00 0.00 0.00 0.00 0.01 0.03 0.11 0.30 0.59 0.92 1.07 0.96 0.78 0.70 0.71 0.78 0.79 0.69 0.67 0.66 0.58 0.56 0.54 0.50 0.44 0.41 0.38 0.33 0.29 0.27 0.27 0.27 0.26 0.25 0.26 0.27 0.30 0.30 0.31 0.33 0.34"}, "peaks_in_eV_(and_Mb)": {"r²SCAN, whole hole": "533.0 (1.11), 535.9 (0.83)", "r²SCAN, half a hole": "533.3 (1.07), 535.7 (0.96), 537.2 (0.92)", "LAK, whole hole": "533.0 (1.07), 535.8 (0.81)"}, "edge_eV": {"r²SCAN, whole hole": 531.43, "r²SCAN, half a hole": 531.39, "LAK, whole hole": 531.4}, "mean_energy_eV": {"r²SCAN, whole hole": 537.81, "r²SCAN, half a hole": 537.97, "LAK, whole hole": 537.77}}, "absorption_with_the_defect": {"cross-section_in_Mb_at_every_0.5_eV_from_528_eV": {"r²SCAN, whole hole": "0.00 0.00 0.00 0.00 0.04 0.18 0.28 0.32 0.57 0.90 1.06 0.88 0.66 0.64 0.65 0.70 0.80 0.73 0.61 0.55 0.56 0.55 0.52 0.49 0.45 0.42 0.39 0.38 0.38 0.39 0.40 0.40 0.36 0.29 0.25 0.25 0.26 0.27 0.27 0.27 0.29", "r²SCAN, half a hole": "0.00 0.00 0.00 0.01 0.05 0.18 0.31 0.43 0.58 0.83 1.01 0.91 0.82 0.79 0.77 0.96 1.02 0.84 0.72 0.73 0.73 0.70 0.68 0.63 0.57 0.52 0.50 0.48 0.47 0.48 0.50 0.47 0.39 0.31 0.29 0.30 0.30 0.30 0.28 0.29 0.33", "LAK, whole hole": "0.00 0.00 0.00 0.01 0.07 0.22 0.25 0.30 0.59 0.90 1.01 0.82 0.67 0.70 0.70 0.72 0.78 0.69 0.58 0.53 0.53 0.50 0.49 0.46 0.44 0.41 0.39 0.38 0.37 0.38 0.39 0.39 0.35 0.28 0.24 0.24 0.26 0.27 0.28 0.28 0.30"}, "peaks_in_eV_(and_Mb)": {"r²SCAN, whole hole": "533.0 (1.06), 536.1 (0.80)", "r²SCAN, half a hole": "533.0 (1.01), 535.8 (1.03)", "LAK, whole hole": "532.9 (1.01), 535.9 (0.78)"}, "edge_eV": {"r²SCAN, whole hole": 530.76, "r²SCAN, half a hole": 530.76, "LAK, whole hole": 530.7}, "mean_energy_eV": {"r²SCAN, whole hole": 537.81, "r²SCAN, half a hole": 537.91, "LAK, whole hole": 537.76}}, "change_from_the_perfect_film_eV": {"edge": {"r²SCAN, whole hole": -0.68, "r²SCAN, half a hole": -0.63, "LAK, whole hole": -0.7}, "mean energy": {"r²SCAN, whole hole": 0.0, "r²SCAN, half a hole": -0.06, "LAK, whole hole": -0.01}}, "run_times": ["r²SCAN ground state, with core levels and field gradients, in VASP, 2 runs (167 to 168 atoms): 777 to 949 s each on 16 vCPUs (AMD EPYC).", "r²SCAN single point with a core hole, and its absorption at that density, in VASP, 2 runs (167 to 168 atoms): 1,688 to 2,229 s each on 16 vCPUs (AMD EPYC, Intel Xeon).", "r²SCAN single point with half a core hole, and its absorption at that density, in VASP, 2 runs (167 to 168 atoms): 1,413 to 2,258 s each on 16 vCPUs (Intel Xeon).", "LAK single point with a core hole, and its absorption at that density, in VASP, 2 runs (167 to 168 atoms): 2,232 to 2,540 s each on 16 vCPUs (AMD EPYC).", "LAK ground state, with core levels and field gradients, in VASP, 2 runs (167 to 168 atoms): 940 to 1,001 s each on 16 vCPUs (AMD EPYC)."]}